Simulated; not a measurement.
{"series": "a molecule that takes the H off one passivated site (at H136, a dangling bond on Si, backed by three Si (a centre of the Pb family)) in a stack of SiO₂ on Si(001) (model 2), by the molecule", "what_changes": "the molecule", "about": "These values are gathered from the members' own records, and the series may have further members that aren't given here. A pair of members is compared in the methods that have both. The methods disagree on it if two put it in opposite orders, each by more than any stated margin, and it's otherwise too close to tell if one is within that margin. Signs are counted likewise. A percentage is null where the mean size is within the margin. Agreement between methods doesn't show that they're right.", "quantities": [{"quantity": "the barrier from the start, in eV", "methods_and_checks": [{"for": ["HF"], "about": "Plane-wave PAW DFT, with waves that fade out about a cutoff of 510 eV and end at 561, the one k-point (¼, ¼, ¼) and 0.01 eV of Gaussian smearing. A learned potential proposed each route, and r²SCAN and HSE06 each relaxed its ends and its elastic band, unless a member's note says otherwise. The other hybrids are single points on HSE06's path, and the other functionals on r²SCAN's. Each member has its own lowest route, so the partner atoms can differ, as well as what the series changes. A route has a start and an end. Each is this route's own local minimum, with the reactants or the products side by side, and their lowest form can lie well under it. A site alone was relaxed once from the clean stack's structure, with no search for lower forms. Against 10 measured activation energies of H₂'s reaction with dangling bonds and of the H's loss, with zero-point terms, HSE06 was 0.35 eV off on average (16% of their size). That missed our marks, but beat predicting no change between like cases. The others' mean misses were: HISS 0.36 eV (17%), r²SCAN 0.39 eV (18%). At the Si and Ge of a channel, its barriers counted from H₂ in the gas were on average 0.33 eV too low (21%), and its energies to free an H atom 0.48 eV too high (18%). Some of the measured barriers count from H₂ dissolved in the oxide, which could move that first error by 0.1 eV (6%) either way. Those are all in Si, SiGe, SiC or SiO₂, and no other material's, passivant's or step's energy was checked."}, {"for": ["H₂", "H₂O", "NH₃"], "about": "Plane-wave PAW DFT, with waves that fade out about a cutoff of 510 eV and end at 561, the one k-point (¼, ¼, ¼) and 0.01 eV of Gaussian smearing. A learned potential proposed each route, and r²SCAN and HSE06 each relaxed its ends and its elastic band, unless a member's note says otherwise. The other hybrids are single points on HSE06's path, and the other functionals on r²SCAN's. Each member has its own lowest route, so the partner atoms can differ, as well as what the series changes. A route has a start and an end. Each is this route's own local minimum, with the reactants or the products side by side, and their lowest form can lie well under it. Against 10 measured activation energies of H₂'s reaction with dangling bonds and of the H's loss, with zero-point terms, HSE06 was 0.35 eV off on average (16% of their size). That missed our marks, but beat predicting no change between like cases. The others' mean misses were: HISS 0.36 eV (17%), r²SCAN 0.39 eV (18%). At the Si and Ge of a channel, its barriers counted from H₂ in the gas were on average 0.33 eV too low (21%), and its energies to free an H atom 0.48 eV too high (18%). Some of the measured barriers count from H₂ dissolved in the oxide, which could move that first error by 0.1 eV (6%) either way. Those are all in Si, SiGe, SiC or SiO₂, and no other material's, passivant's or step's energy was checked."}], "members": [{"member": "HF", "note": "In HSE06 the path passes a well of at least 0.23 eV, so it is more than one step, and only one of its tops was climbed. In r²SCAN another route's end, with the products placed otherwise, lies 0.16 eV under this one's, so the barrier from there is that much higher.", "HSE06": 1.65, "HISS": 1.76, "r²SCAN": 1.57, "r²SCAN+rVV10": 1.57, "RPBE": 1.45}, {"member": "H₂", "note": "In r²SCAN another route's start, with the reactants placed otherwise, lies 0.14 eV under this one's, so the barrier from there is that much higher.", "HSE06": 2.4, "HISS": 2.61, "r²SCAN": 2.36, "r²SCAN+rVV10": 2.35, "RPBE": 2.23}, {"member": "H₂O"}, {"member": "NH₃", "note": "In HSE06 and r²SCAN the step between the relaxed ends differs from its name, as Si135–N259 also breaks. In r²SCAN another route's end, with the products placed otherwise, lies 0.33 eV under this one's, so the barrier from there is that much higher.", "HSE06": 1.96, "HISS": 2.21, "r²SCAN": 1.99, "r²SCAN+rVV10": 1.99, "RPBE": 1.83}]}, {"quantity": "the reverse barrier, in eV", "methods_and_checks": [{"for": ["HF"], "about": "Plane-wave PAW DFT, with waves that fade out about a cutoff of 510 eV and end at 561, the one k-point (¼, ¼, ¼) and 0.01 eV of Gaussian smearing. A learned potential proposed each route, and r²SCAN and HSE06 each relaxed its ends and its elastic band, unless a member's note says otherwise. The other hybrids are single points on HSE06's path, and the other functionals on r²SCAN's. Each member has its own lowest route, so the partner atoms can differ, as well as what the series changes. A route has a start and an end. Each is this route's own local minimum, with the reactants or the products side by side, and their lowest form can lie well under it. A site alone was relaxed once from the clean stack's structure, with no search for lower forms. Against 10 measured activation energies of H₂'s reaction with dangling bonds and of the H's loss, with zero-point terms, HSE06 was 0.35 eV off on average (16% of their size). That missed our marks, but beat predicting no change between like cases. The others' mean misses were: HISS 0.36 eV (17%), r²SCAN 0.39 eV (18%). At the Si and Ge of a channel, its barriers counted from H₂ in the gas were on average 0.33 eV too low (21%), and its energies to free an H atom 0.48 eV too high (18%). Some of the measured barriers count from H₂ dissolved in the oxide, which could move that first error by 0.1 eV (6%) either way. Those are all in Si, SiGe, SiC or SiO₂, and no other material's, passivant's or step's energy was checked."}, {"for": ["H₂", "H₂O", "NH₃"], "about": "Plane-wave PAW DFT, with waves that fade out about a cutoff of 510 eV and end at 561, the one k-point (¼, ¼, ¼) and 0.01 eV of Gaussian smearing. A learned potential proposed each route, and r²SCAN and HSE06 each relaxed its ends and its elastic band, unless a member's note says otherwise. The other hybrids are single points on HSE06's path, and the other functionals on r²SCAN's. Each member has its own lowest route, so the partner atoms can differ, as well as what the series changes. A route has a start and an end. Each is this route's own local minimum, with the reactants or the products side by side, and their lowest form can lie well under it. Against 10 measured activation energies of H₂'s reaction with dangling bonds and of the H's loss, with zero-point terms, HSE06 was 0.35 eV off on average (16% of their size). That missed our marks, but beat predicting no change between like cases. The others' mean misses were: HISS 0.36 eV (17%), r²SCAN 0.39 eV (18%). At the Si and Ge of a channel, its barriers counted from H₂ in the gas were on average 0.33 eV too low (21%), and its energies to free an H atom 0.48 eV too high (18%). Some of the measured barriers count from H₂ dissolved in the oxide, which could move that first error by 0.1 eV (6%) either way. Those are all in Si, SiGe, SiC or SiO₂, and no other material's, passivant's or step's energy was checked."}], "members": [{"member": "HF", "note": "In HSE06 the path passes a well of at least 0.23 eV, so it is more than one step, and only one of its tops was climbed. In r²SCAN another route's end, with the products placed otherwise, lies 0.16 eV under this one's, so the barrier from there is that much higher.", "HSE06": 1.88, "HISS": 2.03, "r²SCAN": 1.86, "r²SCAN+rVV10": 1.85, "RPBE": 1.72}, {"member": "H₂", "note": "In r²SCAN another route's start, with the reactants placed otherwise, lies 0.14 eV under this one's, so the barrier from there is that much higher.", "HSE06": 2.51, "HISS": 2.73, "r²SCAN": 2.5, "r²SCAN+rVV10": 2.5, "RPBE": 2.37}, {"member": "H₂O", "HSE06": 2.11, "HISS": 2.29, "r²SCAN": 2.14, "r²SCAN+rVV10": 2.12, "RPBE": 2.03}, {"member": "NH₃", "note": "In HSE06 and r²SCAN the step between the relaxed ends differs from its name, as Si135–N259 also breaks. In r²SCAN another route's end, with the products placed otherwise, lies 0.33 eV under this one's, so the barrier from there is that much higher.", "HSE06": 0.62, "HISS": 0.78, "r²SCAN": 0.59, "r²SCAN+rVV10": 0.59, "RPBE": 0.56}], "agreement": {"margin": 0.05, "all methods": {"on_each_member's_sign": {"agree": 4, "disagree": 0}, "on_each_pair's_order": {"agree": 6, "disagree": 0}}, "HISS against HSE06": {"on_each_member's_sign": {"agree": 4, "disagree": 0}, "on_each_pair's_order": {"agree": 6, "disagree": 0}, "mean_difference": 0.178, "mean_absolute_difference_as_percent_of_the_mean_size": 10.0, "mean_absolute_difference_in_changes_between_members_as_percent_of_their_mean_size": 3.9}, "r²SCAN against HSE06": {"on_each_member's_sign": {"agree": 4, "disagree": 0}, "on_each_pair's_order": {"agree": 6, "disagree": 0}, "mean_difference": -0.0075, "mean_absolute_difference_as_percent_of_the_mean_size": 1.3, "mean_absolute_difference_in_changes_between_members_as_percent_of_their_mean_size": 3.2}, "r²SCAN+rVV10 against HSE06": {"on_each_member's_sign": {"agree": 4, "disagree": 0}, "on_each_pair's_order": {"agree": 6, "disagree": 0}, "mean_difference": -0.015, "mean_absolute_difference_as_percent_of_the_mean_size": 1.1, "mean_absolute_difference_in_changes_between_members_as_percent_of_their_mean_size": 2.4}, "RPBE against HSE06": {"on_each_member's_sign": {"agree": 4, "disagree": 0}, "on_each_pair's_order": {"agree": 6, "disagree": 0}, "mean_difference": -0.11, "mean_absolute_difference_as_percent_of_the_mean_size": 6.2, "mean_absolute_difference_in_changes_between_members_as_percent_of_their_mean_size": 6.1}}}, {"quantity": "the reaction energy, in eV", "methods_and_checks": [{"for": ["HF"], "about": "Plane-wave PAW DFT, with waves that fade out about a cutoff of 510 eV and end at 561, the one k-point (¼, ¼, ¼) and 0.01 eV of Gaussian smearing. A learned potential proposed each route, and r²SCAN and HSE06 each relaxed its ends and its elastic band, unless a member's note says otherwise. The other hybrids are single points on HSE06's path, and the other functionals on r²SCAN's. Each member has its own lowest route, so the partner atoms can differ, as well as what the series changes. A route has a start and an end. Each is this route's own local minimum, with the reactants or the products side by side, and their lowest form can lie well under it. A site alone was relaxed once from the clean stack's structure, with no search for lower forms. Against 10 measured activation energies of H₂'s reaction with dangling bonds and of the H's loss, with zero-point terms, HSE06 was 0.35 eV off on average (16% of their size). That missed our marks, but beat predicting no change between like cases. The others' mean misses were: HISS 0.36 eV (17%), r²SCAN 0.39 eV (18%). At the Si and Ge of a channel, its barriers counted from H₂ in the gas were on average 0.33 eV too low (21%), and its energies to free an H atom 0.48 eV too high (18%). Some of the measured barriers count from H₂ dissolved in the oxide, which could move that first error by 0.1 eV (6%) either way. Those are all in Si, SiGe, SiC or SiO₂, and no other material's, passivant's or step's energy was checked."}, {"for": ["H₂", "H₂O", "NH₃"], "about": "Plane-wave PAW DFT, with waves that fade out about a cutoff of 510 eV and end at 561, the one k-point (¼, ¼, ¼) and 0.01 eV of Gaussian smearing. A learned potential proposed each route, and r²SCAN and HSE06 each relaxed its ends and its elastic band, unless a member's note says otherwise. The other hybrids are single points on HSE06's path, and the other functionals on r²SCAN's. Each member has its own lowest route, so the partner atoms can differ, as well as what the series changes. A route has a start and an end. Each is this route's own local minimum, with the reactants or the products side by side, and their lowest form can lie well under it. Against 10 measured activation energies of H₂'s reaction with dangling bonds and of the H's loss, with zero-point terms, HSE06 was 0.35 eV off on average (16% of their size). That missed our marks, but beat predicting no change between like cases. The others' mean misses were: HISS 0.36 eV (17%), r²SCAN 0.39 eV (18%). At the Si and Ge of a channel, its barriers counted from H₂ in the gas were on average 0.33 eV too low (21%), and its energies to free an H atom 0.48 eV too high (18%). Some of the measured barriers count from H₂ dissolved in the oxide, which could move that first error by 0.1 eV (6%) either way. Those are all in Si, SiGe, SiC or SiO₂, and no other material's, passivant's or step's energy was checked."}], "members": [{"member": "HF", "note": "In HSE06 the path passes a well of at least 0.23 eV, so it is more than one step, and only one of its tops was climbed. In r²SCAN another route's end, with the products placed otherwise, lies 0.16 eV under this one's, so the barrier from there is that much higher.", "HSE06": -0.23, "HISS": -0.27, "r²SCAN": -0.29, "r²SCAN+rVV10": -0.28, "RPBE": -0.27}, {"member": "H₂", "note": "In r²SCAN another route's start, with the reactants placed otherwise, lies 0.14 eV under this one's, so the barrier from there is that much higher.", "HSE06": -0.11, "HISS": -0.12, "r²SCAN": -0.14, "r²SCAN+rVV10": -0.15, "RPBE": -0.14}, {"member": "H₂O", "HSE06": -0.22, "HISS": -0.24, "r²SCAN": -0.33, "r²SCAN+rVV10": -0.33, "RPBE": -0.3}, {"member": "NH₃", "note": "In HSE06 and r²SCAN the step between the relaxed ends differs from its name, as Si135–N259 also breaks. In r²SCAN another route's end, with the products placed otherwise, lies 0.33 eV under this one's, so the barrier from there is that much higher.", "HSE06": 1.35, "HISS": 1.43, "r²SCAN": 1.4, "r²SCAN+rVV10": 1.4, "RPBE": 1.28}], "agreement": {"margin": 0.05, "all methods": {"on_each_member's_sign": {"agree": 4, "disagree": 0}, "on_each_pair's_order": {"agree": 5, "disagree": 0, "too_close_to_tell": 1}}, "HISS against HSE06": {"on_each_member's_sign": {"agree": 4, "disagree": 0}, "on_each_pair's_order": {"agree": 5, "disagree": 0, "too_close_to_tell": 1}, "mean_difference": 0.0025, "mean_absolute_difference_as_percent_of_the_mean_size": 7.9, "mean_absolute_difference_in_changes_between_members_as_percent_of_their_mean_size": 7.6}, "r²SCAN against HSE06": {"on_each_member's_sign": {"agree": 4, "disagree": 0}, "on_each_pair's_order": {"agree": 5, "disagree": 0, "too_close_to_tell": 1}, "mean_difference": -0.0375, "mean_absolute_difference_as_percent_of_the_mean_size": 13.1, "mean_absolute_difference_in_changes_between_members_as_percent_of_their_mean_size": 10.5}, "r²SCAN+rVV10 against HSE06": {"on_each_member's_sign": {"agree": 4, "disagree": 0}, "on_each_pair's_order": {"agree": 5, "disagree": 0, "too_close_to_tell": 1}, "mean_difference": -0.0375, "mean_absolute_difference_as_percent_of_the_mean_size": 13.1, "mean_absolute_difference_in_changes_between_members_as_percent_of_their_mean_size": 10.1}, "RPBE against HSE06": {"on_each_member's_sign": {"agree": 4, "disagree": 0}, "on_each_pair's_order": {"agree": 5, "disagree": 0, "too_close_to_tell": 1}, "mean_difference": -0.055, "mean_absolute_difference_as_percent_of_the_mean_size": 11.5, "mean_absolute_difference_in_changes_between_members_as_percent_of_their_mean_size": 3.7}}}, {"quantity": "the top's height over the separated reactants, with the site neutral, any molecule in the gas and any carrier at the band edge of Si, in eV", "methods_and_checks": [{"for": ["HF"], "about": "Plane-wave PAW DFT, with waves that fade out about a cutoff of 510 eV and end at 561, the one k-point (¼, ¼, ¼) and 0.01 eV of Gaussian smearing. A learned potential proposed each route, and r²SCAN and HSE06 each relaxed its ends and its elastic band, unless a member's note says otherwise. The other hybrids are single points on HSE06's path, and the other functionals on r²SCAN's. Each member has its own lowest route, so the partner atoms can differ, as well as what the series changes. A route has a start and an end. Each is this route's own local minimum, with the reactants or the products side by side, and their lowest form can lie well under it. A site alone was relaxed once from the clean stack's structure, with no search for lower forms. Against 10 measured activation energies of H₂'s reaction with dangling bonds and of the H's loss, with zero-point terms, HSE06 was 0.35 eV off on average (16% of their size). That missed our marks, but beat predicting no change between like cases. The others' mean misses were: HISS 0.36 eV (17%), r²SCAN 0.39 eV (18%). At the Si and Ge of a channel, its barriers counted from H₂ in the gas were on average 0.33 eV too low (21%), and its energies to free an H atom 0.48 eV too high (18%). Some of the measured barriers count from H₂ dissolved in the oxide, which could move that first error by 0.1 eV (6%) either way. Those are all in Si, SiGe, SiC or SiO₂, and no other material's, passivant's or step's energy was checked."}, {"for": ["H₂", "H₂O", "NH₃"], "about": "Plane-wave PAW DFT, with waves that fade out about a cutoff of 510 eV and end at 561, the one k-point (¼, ¼, ¼) and 0.01 eV of Gaussian smearing. A learned potential proposed each route, and r²SCAN and HSE06 each relaxed its ends and its elastic band, unless a member's note says otherwise. The other hybrids are single points on HSE06's path, and the other functionals on r²SCAN's. Each member has its own lowest route, so the partner atoms can differ, as well as what the series changes. A route has a start and an end. Each is this route's own local minimum, with the reactants or the products side by side, and their lowest form can lie well under it. Against 10 measured activation energies of H₂'s reaction with dangling bonds and of the H's loss, with zero-point terms, HSE06 was 0.35 eV off on average (16% of their size). That missed our marks, but beat predicting no change between like cases. The others' mean misses were: HISS 0.36 eV (17%), r²SCAN 0.39 eV (18%). At the Si and Ge of a channel, its barriers counted from H₂ in the gas were on average 0.33 eV too low (21%), and its energies to free an H atom 0.48 eV too high (18%). Some of the measured barriers count from H₂ dissolved in the oxide, which could move that first error by 0.1 eV (6%) either way. Those are all in Si, SiGe, SiC or SiO₂, and no other material's, passivant's or step's energy was checked."}], "members": [{"member": "HF", "note": "In HSE06 the path passes a well of at least 0.23 eV, so it is more than one step, and only one of its tops was climbed. In r²SCAN another route's end, with the products placed otherwise, lies 0.16 eV under this one's, so the barrier from there is that much higher.", "HSE06": 1.78, "HISS": 1.84, "r²SCAN": 1.48, "r²SCAN+rVV10": 1.32, "RPBE": 1.96}, {"member": "H₂", "note": "In r²SCAN another route's start, with the reactants placed otherwise, lies 0.14 eV under this one's, so the barrier from there is that much higher.", "HSE06": 2.88, "HISS": 3.04, "r²SCAN": 2.79, "r²SCAN+rVV10": 2.69, "RPBE": 3.0}, {"member": "H₂O", "HSE06": 2.44, "HISS": 2.52, "r²SCAN": 2.16, "r²SCAN+rVV10": 1.93, "RPBE": 2.79}, {"member": "NH₃", "note": "In HSE06 and r²SCAN the step between the relaxed ends differs from its name, as Si135–N259 also breaks. In r²SCAN another route's end, with the products placed otherwise, lies 0.33 eV under this one's, so the barrier from there is that much higher.", "HSE06": 2.19, "HISS": 2.38, "r²SCAN": 1.98, "r²SCAN+rVV10": 1.72, "RPBE": 2.57}], "agreement": {"margin": 0.05, "all methods": {"on_each_member's_sign": {"agree": 4, "disagree": 0}, "on_each_pair's_order": {"agree": 6, "disagree": 0}}, "HISS against HSE06": {"on_each_member's_sign": {"agree": 4, "disagree": 0}, "on_each_pair's_order": {"agree": 6, "disagree": 0}, "mean_difference": 0.123, "mean_absolute_difference_as_percent_of_the_mean_size": 5.3, "mean_absolute_difference_in_changes_between_members_as_percent_of_their_mean_size": 13.2}, "r²SCAN against HSE06": {"on_each_member's_sign": {"agree": 4, "disagree": 0}, "on_each_pair's_order": {"agree": 6, "disagree": 0}, "mean_difference": -0.22, "mean_absolute_difference_as_percent_of_the_mean_size": 9.5, "mean_absolute_difference_in_changes_between_members_as_percent_of_their_mean_size": 19.7}, "r²SCAN+rVV10 against HSE06": {"on_each_member's_sign": {"agree": 4, "disagree": 0}, "on_each_pair's_order": {"agree": 6, "disagree": 0}, "mean_difference": -0.407, "mean_absolute_difference_as_percent_of_the_mean_size": 17.5, "mean_absolute_difference_in_changes_between_members_as_percent_of_their_mean_size": 27.3}, "RPBE against HSE06": {"on_each_member's_sign": {"agree": 4, "disagree": 0}, "on_each_pair's_order": {"agree": 6, "disagree": 0}, "mean_difference": 0.258, "mean_absolute_difference_as_percent_of_the_mean_size": 11.1, "mean_absolute_difference_in_changes_between_members_as_percent_of_their_mean_size": 26.8}}}]}